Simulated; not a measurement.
{"material": "amorphous Si₆₂C₃₈ at 2.555 g/cm³", "nominal_atomic_percent": {"C": 38.0, "Si": 62.0}, "how_its_cells_were_made": "Learned potentials (NEPs) cooled 6 melts of about 100 atoms (starting temperature 3300 to 3700 K) at 30 to 120 K/ps, at the stated density. Of several coolings of each, the amorphous one of lowest energy was annealed by the learned potential PET-MAD. The amorphous ones were 5 from the NEP fitted to PBEsol. VASP, in r²SCAN+rVV10 without spin, then relaxed each glass's atoms at 0 K. Springs hindered gas molecules from forming while it was hot. The density is an input. So fast a quench leaves far more dangling bonds than a real film has, and the composition may really crystallise or unmix.", "remarks": ["Some of these results are doubtful; see the notes after them."], "cell": "Number 5 of 5. One cell's values scatter about the glass's.", "atoms_in_the_cell": {"C": 38, "Si": 62}, "structure": {"method": "A learned potential's quench, last relaxed in r²SCAN+rVV10 by our DFT code.", "cubic_cell_side_angstrom": 11.262, "positions_angstrom": {"C": [[9.46, 3.68, 1.44], [4.55, 5.18, 8.06], [5.16, 5.46, 11.24], [10.38, 4.95, 5.89], [1.25, 3.65, 1.69], [7.8, 9.62, 10.11], [7.53, 5.57, 6.82], [4.88, 2.55, 9.78], [1.94, 4.94, 6.44], [10.69, 11.01, 10.45], [5.08, 11.22, 7.56], [2.48, 5.96, 3.63], [10.49, 8.51, 8.57], [5.07, 8.77, 0.81], [3.94, 7.09, 5.83], [3.2, 2.39, 7.28], [7.88, 6.35, 1.47], [10.84, 3.1, 10.33], [7.36, 8.76, 7.26], [10.84, 6.17, 3.0], [8.17, 4.84, 3.77], [5.21, 5.8, 2.72], [1.25, 6.41, 0.37], [9.97, 8.33, 0.58], [7.74, 6.97, 9.65], [1.74, 9.93, 7.87], [7.76, 4.28, 10.03], [6.41, 2.83, 7.6], [2.31, 4.25, 9.7], [4.76, 8.49, 8.8], [2.13, 7.07, 8.52], [3.75, 10.93, 11.06], [9.18, 10.95, 7.75], [0.86, 7.7, 5.68], [9.33, 7.92, 5.61], [6.88, 7.64, 4.33], [8.03, 1.53, 10.43], [4.87, 4.23, 5.36]], "Si": [[0.71, 3.92, 5.42], [8.55, 4.5, 5.55], [6.87, 9.63, 0.59], [10.95, 2.51, 1.61], [3.01, 2.81, 1.65], [6.77, 2.73, 9.5], [3.82, 9.88, 7.65], [8.29, 5.49, 8.62], [3.82, 8.92, 5.39], [10.63, 6.72, 5.03], [2.21, 6.5, 5.43], [0.0, 7.28, 1.46], [5.96, 4.59, 6.99], [5.95, 9.34, 4.4], [4.01, 9.11, 10.48], [2.16, 2.49, 8.91], [2.47, 6.92, 1.94], [9.05, 3.2, 10.89], [3.55, 4.13, 6.74], [6.95, 6.13, 3.14], [7.56, 7.32, 6.08], [3.82, 10.23, 1.5], [0.33, 1.37, 10.92], [4.26, 4.45, 9.77], [3.97, 6.97, 7.83], [10.49, 0.83, 7.16], [0.49, 9.72, 9.44], [3.5, 1.45, 3.68], [8.43, 8.14, 1.64], [10.65, 10.11, 0.94], [8.34, 0.43, 6.14], [9.16, 8.2, 10.07], [3.56, 1.48, 10.78], [9.24, 9.08, 7.24], [9.27, 5.34, 2.32], [4.69, 6.92, 1.22], [5.47, 2.59, 4.46], [6.73, 8.49, 8.96], [1.5, 9.27, 4.71], [1.09, 4.47, 11.15], [8.04, 10.76, 4.01], [1.03, 4.83, 3.21], [8.54, 8.54, 3.99], [7.1, 5.77, 11.02], [0.93, 8.15, 7.56], [6.39, 10.31, 6.61], [4.87, 1.74, 7.92], [11.09, 2.76, 8.47], [7.35, 2.45, 6.02], [8.79, 11.18, 9.65], [2.16, 1.76, 5.76], [9.34, 0.54, 2.28], [4.94, 4.32, 1.52], [1.15, 10.98, 6.36], [4.29, 5.72, 4.34], [6.27, 2.5, 2.16], [7.38, 0.77, 0.86], [8.33, 3.13, 2.85], [1.49, 5.35, 8.29], [1.91, 7.81, 10.3], [1.52, 9.25, 2.26], [10.49, 4.95, 7.81]]}}, "density": {"method": "It's an input.", "g_per_cm3": 2.55}, "pressure": {"method": "The static pressure at that density, in r²SCAN+rVV10 by our DFT code.", "known_error": "It was within 1.5 GPa of VASP's in 19 films. It depends on the quench, and isn't a prediction of a deposited film's stress.", "gpa": -8.4}, "thermal_conductivity": {"method": "Calculated by the harmonic theory of Allen and Feldman, in r²SCAN+rVV10 without spin, by our plane-wave PAW DFT code. That relaxed the cell's atoms again at its volume, to 0.003 eV/Å, and found its force constants by perturbation theory, at 500 eV and the k-point (¼, ¼, ¼). They were interpolated to 4×4×4 wavevectors. The long-ranged forces of the Born charges are left out in this cell, where the filled and empty levels at that k-point, which may be a defect's, lie within 0.5 eV, and the levels there are smeared by 0.05 eV. A mode's diffusivity sums its couplings to the others by the heat flux, and we gave that sum's delta function a Gaussian's standard deviation of 1.4 meV, which is four spacings of the lower half of the modes. The modes have Bose–Einstein statistics, and the structure is frozen at every temperature. Anharmonicity, the long free paths of sound waves, any electrons' heat and a film's interfaces are left out.", "known_error": "It failed its check, and can read far too low. For 17 films of silicon nitride, silicon and carbon at room temperature, it gave a median 0.7 of the measured value, and 0.4 to 1.0 for eight in ten. It told them apart no better than one constant does. Hydrogenated silicon came out at a third of the measured value, and a bulk diamond-like carbon at under a tenth. Three carbon films read 0.8 to 1.5 at room temperature, and 0.4 to 0.9 at 100 K.", "cautions": ["Some of these results are doubtful; see the notes after them."], "at_300_k_w_per_m_k": 0.957, "along_x_y_and_z_at_300_k_w_per_m_k": [0.97, 0.934, 0.966], "by_temperature_w_per_m_k": {"100 K": 0.446, "150 K": 0.663, "200 K": 0.805, "250 K": 0.896, "300 K": 0.957, "400 K": 1.03, "500 K": 1.07, "600 K": 1.09}, "notes_on_the_results": {"cautions": ["In this cell, halving or doubling the Gaussian changes the value at 100 K by 20%."]}}, "notes_on_the_results": {"remarks": ["1 of the 6 melts ended with crystallites or stacked layers, and is left out."]}, "run_times": ["r²SCAN+rVV10 relaxation, perturbation theory and Allen–Feldman sums in our DFT code (100 atoms): 521 s on 16 vCPUs (AMD EPYC)."]}